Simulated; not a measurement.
{"formula": "LuAu2", "space_group": "I4/mmm", "property": "relaxed structure and ground state", "method": {"name": "SCAN", "program": "VASP 6.6.1", "in_general": "The crystal is relaxed with density functional theory in VASP, a plane-wave PAW code, using SCAN, a meta-GGA functional, with spin. DFT starts from a learned potential's guess (PET-MAD or PET-OMat) where that lies near the starting structure, and from the starting structure too where the guess goes far. A few collinear magnetic orders are tried wherever a moment survives, and the relaxation keeps the starting symmetry unless such an order lowers it. All this is at 0 K, for perfectly ordered crystals, without zero-point energy, spin–orbit coupling, a Hubbard U or long-range dispersion forces. VASP gives the energies, forces and stresses, and our own optimiser moves the atoms and the cell, with the stress corrected for the finite cutoff."}, "structure": {"cell": {"a": 3.623, "c": 8.814}, "sites": [["Lu", "2a", 0, 0, 0], ["Au", "4e", 0, 0, 0.3356]], "relaxed_in": "SCAN", "starting_structure": "a calculated one from the Materials Project", "before_relaxation": {"space_group": "I4/mmm", "cell": {"a": 3.645, "c": 8.897}, "sites": [["Lu", "2a", 0, 0, 0], ["Au", "4e", 0, 0, 0.3361]]}}, "values": {"volume_Å3_per_atom": 19.28, "density_g_per_cm3": 16.33, "formation_energy_eV_per_atom": -1.051, "band_gap_eV": 0.0, "magnetic_order": "none"}, "notes_on_the_results": {"notes": ["Relaxed LuAu₂: space group I4/mmm, 3 atoms in the primitive cell, 19.28 Å³ per atom, 16.33 g/cm³", "Neighbours: Lu has 10 Au (8 at 2.94 and 2 at 2.96 Å) and 4 Lu at 3.62 Å. Au has 5 Au (1 at 2.90 and 4 at 2.97 Å) and 5 Lu (4 at 2.94 and 1 at 2.96 Å).", "Formation energy: −1.051 eV per atom, from hcp Lu (space group P6_3/mmc, ferromagnetic in SCAN, unlike the real metal) and fcc Au (space group Fm-3m).", "Magnetism: no moments. No lower state came from starting with parallel spins.", "Band gap (SCAN): none, so it is a metal. The density of states at the Fermi level, averaged over about 0.1 eV, is 0.30 per eV per atom."]}, "run_times": {"this_calculation": ["VASP, SCAN single point, 3 runs (3 atoms, light settings): from 98 s (400 k-points) to 3.8 min (400 k-points, spin-polarised) on 4 vCPUs (AMD EPYC), summing to 7.3 min.", "The learned potential PET-OMat, finite-difference Hessian to precondition DFT's relaxation, 2 runs (3 atoms): 7 to 10 s each on 4 vCPUs.", "VASP, SCAN relaxation, 2 runs (3 atoms, 3 steps): 2.4 min (400 k-points) and 8.6 min (1,944 k-points) on 16 vCPUs (Intel Xeon).", "VASP, SCAN single point with band energies (3 atoms, 864 k-points, bands at 184 k-points): 3.2 min on 16 vCPUs (Intel Xeon).", "Together these used 4.3 vCPU-hours."]}}